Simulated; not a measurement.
{"material": "amorphous Fe₇₁B₂₄W₅", "nominal_atomic_percent": {"B": 24.0, "Fe": 71.0, "W": 5.0}, "how_its_cells_were_made": "The learned potential PET-OMat-S 1.0 cooled 4 melts of about 100 atoms (starting temperature 2400 to 2600 K) at 65 to 73 K/ps, with its pressure corrected to DFT's, to 45% of their starting temperature, and then to 300 K in a few ps. VASP, in r²SCAN at one k-point, with collinear spin from a ferromagnetic start, then relaxed each glass's atoms and volume at 0 K. So fast a quench leaves more disorder than a real glass has, and the composition may really crystallise or unmix.", "cell": "Number 2 of 4. One cell's values scatter about the glass's.", "atoms_in_the_cell": {"B": 24, "Fe": 71, "W": 5}, "structure": {"method": "A learned potential's quench, relaxed in r²SCAN by VASP.", "cubic_cell_side_angstrom": 10.16, "positions_angstrom": {"B": [[5.53, 1.35, 4.65], [2.63, 4.69, 10.07], [4.5, 0.23, 9.57], [0.61, 0.8, 9.95], [8.31, 2.26, 0.14], [5.26, 2.83, 1.55], [8.15, 3.71, 6.91], [0.91, 2.89, 7.0], [10.04, 6.38, 7.96], [6.56, 4.6, 4.88], [5.02, 8.01, 5.17], [4.17, 9.94, 2.75], [1.55, 4.49, 3.09], [2.34, 8.56, 8.0], [9.39, 2.46, 3.41], [2.34, 8.18, 3.95], [5.78, 7.32, 0.13], [0.09, 0.1, 5.97], [1.52, 0.7, 1.31], [9.13, 5.52, 4.73], [4.23, 3.66, 7.6], [4.23, 5.6, 3.14], [5.47, 5.42, 9.79], [0.97, 7.26, 1.43]], "Fe": [[9.79, 6.63, 9.96], [1.45, 2.39, 2.77], [1.89, 1.43, 5.52], [2.61, 2.49, 8.2], [9.15, 6.79, 1.99], [6.76, 3.66, 0.04], [8.83, 0.27, 9.61], [5.65, 4.93, 1.73], [6.82, 8.05, 6.23], [3.69, 5.55, 8.4], [8.34, 3.63, 4.79], [6.65, 7.35, 2.11], [2.43, 4.32, 6.53], [9.72, 4.34, 2.78], [8.55, 9.85, 7.32], [3.88, 6.26, 0.82], [6.24, 9.36, 8.56], [2.32, 6.38, 2.72], [1.7, 2.69, 0.27], [1.12, 5.17, 1.15], [6.02, 6.75, 8.24], [7.54, 5.69, 6.21], [9.99, 2.5, 8.87], [7.77, 8.43, 0.2], [3.68, 1.78, 3.6], [0.97, 0.66, 7.75], [2.33, 9.95, 9.67], [1.97, 7.16, 9.7], [5.47, 3.44, 3.71], [8.5, 5.0, 8.5], [0.34, 8.35, 3.39], [7.54, 2.85, 2.17], [1.73, 6.72, 7.19], [6.16, 4.32, 8.03], [9.22, 4.16, 0.45], [8.26, 7.54, 8.16], [8.59, 9.47, 5.02], [9.32, 1.91, 6.2], [10.14, 0.65, 3.89], [5.25, 9.14, 1.14], [9.62, 1.54, 1.49], [4.1, 8.27, 9.36], [9.97, 4.73, 6.59], [4.35, 3.56, 9.88], [8.2, 7.35, 4.08], [4.28, 7.93, 7.03], [6.23, 0.32, 6.36], [4.14, 2.28, 5.97], [1.06, 4.68, 8.68], [5.79, 1.1, 2.61], [3.33, 3.94, 1.92], [2.6, 8.65, 1.55], [0.27, 8.58, 8.5], [2.13, 0.01, 3.26], [5.82, 6.37, 4.24], [0.19, 9.08, 0.91], [4.28, 7.82, 3.1], [3.85, 9.71, 4.99], [6.45, 2.82, 5.99], [3.07, 4.1, 4.32], [0.69, 3.46, 4.82], [5.15, 1.87, 8.29], [7.43, 5.99, 0.21], [7.6, 5.22, 3.15], [3.66, 1.23, 1.17], [9.57, 7.32, 6.09], [0.93, 6.02, 4.61], [7.63, 1.39, 4.18], [8.32, 9.53, 2.33], [4.9, 4.89, 6.04], [1.62, 8.87, 5.87]], "W": [[3.6, 0.15, 7.45], [6.38, 1.12, 0.31], [3.29, 6.6, 5.18], [7.56, 2.01, 8.21], [6.25, 9.25, 3.86]]}}, "density": {"method": "The volume that VASP's r²SCAN gave after the learned potential's quench.", "known_error": "Against 31 measured amorphous metals it was 3% high on average, and its root-mean-square error in a change was 9%.", "g_per_cm3": 8.14}}